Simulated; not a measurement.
{"series": "A free film of a compound in the phase tetragonal (P4₂/nmc) with (101) faces, 10 layers of cations thick, at its crystal's own lattice, bare", "what_changes": "the compound", "about": "These values are gathered from the members' own records, and the series may have further members that aren't given here. A pair of members is compared in the methods that have both. The methods disagree on it if two put it in opposite orders, each by more than any stated margin, and it's otherwise too close to tell if one is within that margin. Signs are counted likewise. A percentage is null where the mean size is within the margin. Agreement between methods doesn't show that they're right.", "quantities": [{"quantity": "the mean surface energy of its two faces, in J/m²", "methods_and_checks": ["Single points, in VASP unless another code is named, on r²SCAN+rVV10 structures that the learned potential PET-MAD searched, at 0 K with static nuclei. One-shot HSE06 is HSE06's energy and levels on r²SCAN+rVV10's orbitals, without self-consistency. r²SCAN+rVV10's bare surface energies, as means over Wulff shapes, against 17 measured on oxides, nearly all by calorimetry on powders: 28% off on average (our mark is 25%), and 7 are too large in size; the changes between them are 79% off (mark 50%), and 37 of 49 go the right way. This missed our marks. The measurements disagree too: monoclinic ZrO2 has 3.45 J/m² by its heat of solution (Radha et al., 2009), and 1.93 by that of adsorbing water (Drazin and Castro, 2015). r²SCAN+rVV10's shifts of the outer atoms, against 18 from diffraction on TiO2, Al2O3, MgO and ZnO: 64% off on average (our mark is 40%), and 12 are too large in size; 16 of 18 have the right sign. This missed our marks. A search with twice the effort, from another seed, found a lower form, by over 0.02 J/m², in 0 of 40 bare films that keep their phase. The largest gain was 0.00 J/m², or 0% of their mean surface energy. The records give the forms so found, but a film with no such start may have missed as much."], "members": [{"member": "HfO2", "r²SCAN+rVV10": 1.557, "r²SCAN": 1.314, "PBEsol": 1.241, "LDA": 1.476, "one-shot HSE06": 1.196}, {"member": "ZrO2", "r²SCAN+rVV10": 1.463, "r²SCAN": 1.237, "PBEsol": 1.194, "LDA": 1.421, "one-shot HSE06": 1.162}, {"member": "Hf0.5Zr0.5O2", "r²SCAN+rVV10": 1.508, "r²SCAN": 1.275, "PBEsol": 1.216, "LDA": 1.443, "one-shot HSE06": 1.173}], "agreement": {"margin": 0.02, "all methods": {"on_each_member's_sign": {"agree": 3, "disagree": 0}, "on_each_pair's_order": {"agree": 2, "disagree": 0, "too_close_to_tell": 1}}, "r²SCAN against r²SCAN+rVV10": {"on_each_member's_sign": {"agree": 3, "disagree": 0}, "on_each_pair's_order": {"agree": 3, "disagree": 0}, "mean_difference": -0.234, "mean_absolute_difference_as_percent_of_the_mean_size": 15.5, "mean_absolute_difference_in_changes_between_members_as_percent_of_their_mean_size": 18.1}, "PBEsol against r²SCAN+rVV10": {"on_each_member's_sign": {"agree": 3, "disagree": 0}, "on_each_pair's_order": {"agree": 3, "disagree": 0}, "mean_difference": -0.292, "mean_absolute_difference_as_percent_of_the_mean_size": 19.4, "mean_absolute_difference_in_changes_between_members_as_percent_of_their_mean_size": 50.0}, "LDA against r²SCAN+rVV10": {"on_each_member's_sign": {"agree": 3, "disagree": 0}, "on_each_pair's_order": {"agree": 3, "disagree": 0}, "mean_difference": -0.0627, "mean_absolute_difference_as_percent_of_the_mean_size": 4.2, "mean_absolute_difference_in_changes_between_members_as_percent_of_their_mean_size": 41.5}, "one-shot HSE06 against r²SCAN+rVV10": {"on_each_member's_sign": {"agree": 3, "disagree": 0}, "on_each_pair's_order": {"agree": 2, "disagree": 0, "too_close_to_tell": 1}, "mean_difference": -0.332, "mean_absolute_difference_as_percent_of_the_mean_size": 22.0, "mean_absolute_difference_in_changes_between_members_as_percent_of_their_mean_size": 63.8}}}, {"quantity": "the film's energy over the compound's usual crystal, in meV per cation", "methods_and_checks": ["Single points, in VASP unless another code is named, on r²SCAN+rVV10 structures that the learned potential PET-MAD searched, at 0 K with static nuclei. One-shot HSE06 is HSE06's energy and levels on r²SCAN+rVV10's orbitals, without self-consistency. r²SCAN+rVV10's bare surface energies, as means over Wulff shapes, against 17 measured on oxides, nearly all by calorimetry on powders: 28% off on average (our mark is 25%), and 7 are too large in size; the changes between them are 79% off (mark 50%), and 37 of 49 go the right way. This missed our marks. The measurements disagree too: monoclinic ZrO2 has 3.45 J/m² by its heat of solution (Radha et al., 2009), and 1.93 by that of adsorbing water (Drazin and Castro, 2015). r²SCAN+rVV10's shifts of the outer atoms, against 18 from diffraction on TiO2, Al2O3, MgO and ZnO: 64% off on average (our mark is 40%), and 12 are too large in size; 16 of 18 have the right sign. This missed our marks. A search with twice the effort, from another seed, found a lower form, by over 0.02 J/m², in 0 of 40 bare films that keep their phase. The largest gain was 0.00 J/m², or 0% of their mean surface energy. The records give the forms so found, but a film with no such start may have missed as much."], "members": [{"member": "HfO2", "r²SCAN+rVV10": 345.0, "r²SCAN": 330.9, "PBEsol": 307.9, "LDA": 320.5, "one-shot HSE06": 322.4}, {"member": "ZrO2", "r²SCAN+rVV10": 268.4, "r²SCAN": 255.3, "PBEsol": 248.1, "LDA": 256.4, "one-shot HSE06": 261.5}, {"member": "Hf0.5Zr0.5O2", "r²SCAN+rVV10": 307.1, "r²SCAN": 293.6, "PBEsol": 277.8, "LDA": 287.6, "one-shot HSE06": 291.0}], "agreement": {"margin": 3.0, "all methods": {"on_each_member's_sign": {"agree": 3, "disagree": 0}, "on_each_pair's_order": {"agree": 3, "disagree": 0}}, "r²SCAN against r²SCAN+rVV10": {"on_each_member's_sign": {"agree": 3, "disagree": 0}, "on_each_pair's_order": {"agree": 3, "disagree": 0}, "mean_difference": -13.6, "mean_absolute_difference_as_percent_of_the_mean_size": 4.4, "mean_absolute_difference_in_changes_between_members_as_percent_of_their_mean_size": 1.3}, "PBEsol against r²SCAN+rVV10": {"on_each_member's_sign": {"agree": 3, "disagree": 0}, "on_each_pair's_order": {"agree": 3, "disagree": 0}, "mean_difference": -28.9, "mean_absolute_difference_as_percent_of_the_mean_size": 9.4, "mean_absolute_difference_in_changes_between_members_as_percent_of_their_mean_size": 21.9}, "LDA against r²SCAN+rVV10": {"on_each_member's_sign": {"agree": 3, "disagree": 0}, "on_each_pair's_order": {"agree": 3, "disagree": 0}, "mean_difference": -18.7, "mean_absolute_difference_as_percent_of_the_mean_size": 6.1, "mean_absolute_difference_in_changes_between_members_as_percent_of_their_mean_size": 16.3}, "one-shot HSE06 against r²SCAN+rVV10": {"on_each_member's_sign": {"agree": 3, "disagree": 0}, "on_each_pair's_order": {"agree": 3, "disagree": 0}, "mean_difference": -15.2, "mean_absolute_difference_as_percent_of_the_mean_size": 5.0, "mean_absolute_difference_in_changes_between_members_as_percent_of_their_mean_size": 20.5}}}, {"quantity": "the film's gap, in eV", "methods_and_checks": ["Single points, in VASP unless another code is named, on r²SCAN+rVV10 structures that the learned potential PET-MAD searched, at 0 K with static nuclei. One-shot HSE06 is HSE06's energy and levels on r²SCAN+rVV10's orbitals, without self-consistency. The crystals' ionisation energies in HSE06, one-shot or self-consistent, against 9 from photoemission on oxides and GaN: 7% off on average (our mark is 10%), and 3 are too large in size; the changes between them are 71% off (mark 50%), and 24 of 27 go the right way. This missed our marks. A search with twice the effort, from another seed, found a lower form, by over 0.02 J/m², in 0 of 40 bare films that keep their phase. The largest gain was 0.00 J/m², or 0% of their mean surface energy. The records give the forms so found, but a film with no such start may have missed as much. One-shot gaps are wider than self-consistent ones by 10% in TiO2, 32% in CeO2, and within 5% of them in our other compounds that had both."], "members": [{"member": "HfO2", "r²SCAN+rVV10": 4.73, "one-shot HSE06": 5.95}, {"member": "ZrO2", "r²SCAN+rVV10": 4.21, "one-shot HSE06": 5.44}, {"member": "Hf0.5Zr0.5O2", "r²SCAN+rVV10": 4.36, "one-shot HSE06": 5.62}], "agreement": {"margin": 0.05, "one-shot HSE06 against r²SCAN+rVV10": {"on_each_member's_sign": {"agree": 3, "disagree": 0}, "on_each_pair's_order": {"agree": 3, "disagree": 0}, "mean_difference": 1.24, "mean_absolute_difference_as_percent_of_the_mean_size": 27.9, "mean_absolute_difference_in_changes_between_members_as_percent_of_their_mean_size": 7.7}}}, {"quantity": "the crystal's ionisation energy through the film's faces, as their mean, in eV", "methods_and_checks": ["Single points, in VASP unless another code is named, on r²SCAN+rVV10 structures that the learned potential PET-MAD searched, at 0 K with static nuclei. One-shot HSE06 is HSE06's energy and levels on r²SCAN+rVV10's orbitals, without self-consistency. The crystals' ionisation energies in HSE06, one-shot or self-consistent, against 9 from photoemission on oxides and GaN: 7% off on average (our mark is 10%), and 3 are too large in size; the changes between them are 71% off (mark 50%), and 24 of 27 go the right way. This missed our marks. A search with twice the effort, from another seed, found a lower form, by over 0.02 J/m², in 0 of 40 bare films that keep their phase. The largest gain was 0.00 J/m², or 0% of their mean surface energy. The records give the forms so found, but a film with no such start may have missed as much. One-shot gaps are wider than self-consistent ones by 10% in TiO2, 32% in CeO2, and within 5% of them in our other compounds that had both."], "members": [{"member": "HfO2", "r²SCAN+rVV10": 7.62, "one-shot HSE06": 8.33}, {"member": "ZrO2", "r²SCAN+rVV10": 7.55, "one-shot HSE06": 8.27}, {"member": "Hf0.5Zr0.5O2", "r²SCAN+rVV10": 7.6, "one-shot HSE06": 8.3}], "agreement": {"margin": 0.05, "one-shot HSE06 against r²SCAN+rVV10": {"on_each_member's_sign": {"agree": 3, "disagree": 0}, "on_each_pair's_order": {"agree": 1, "disagree": 0, "too_close_to_tell": 2}, "mean_difference": 0.71, "mean_absolute_difference_as_percent_of_the_mean_size": 9.4, "mean_absolute_difference_in_changes_between_members_as_percent_of_their_mean_size": null}}}, {"quantity": "the mean surface stress, in N/m", "methods_and_checks": ["Single points, in VASP unless another code is named, on r²SCAN+rVV10 structures that the learned potential PET-MAD searched, at 0 K with static nuclei. One-shot HSE06 is HSE06's energy and levels on r²SCAN+rVV10's orbitals, without self-consistency. It hasn't been checked against measurements. A search with twice the effort, from another seed, found a lower form, by over 0.02 J/m², in 0 of 40 bare films that keep their phase. The largest gain was 0.00 J/m², or 0% of their mean surface energy. The records give the forms so found, but a film with no such start may have missed as much."], "members": [{"member": "HfO2", "r²SCAN+rVV10": 5.7}, {"member": "ZrO2", "r²SCAN+rVV10": 5.16}, {"member": "Hf0.5Zr0.5O2", "r²SCAN+rVV10": 5.34}]}]}